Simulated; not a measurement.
{"formula": "C14H12N2O5S", "space_group": "P2_1", "property": "effective masses", "method": {"name": "r²SCAN+rVV10 without spin–orbit coupling or phonons, as the bare bands' conductivity masses, averaged over each edge's carriers at 300 K", "program": "The DFT code and BoltzTraP2 26.3.1"}, "notes": ["A carrier's mass is the harmonic mean over directions.", "The distance to the next band is the least at one k-point, among the states within 0.1 eV of the edge.", "Values are capped at 50 mₑ. A heavier mass is only rough, and the interpolation's noise can make it far too light.", "Coordinates of k are in the reciprocal axes of the conventional cell.", "The remaining notes are on the crystal's structure and ground state.", "In a crystal of molecules, the gap in r²SCAN+rVV10 was typically 35 to 45% narrower than by G₀W₀ in our tests."], "values": {"electron_mass_mₑ": 4.8, "electron_masses_by_direction_mₑ": {"along b": 1.6, "at 2° from a": "over 50", "at 2° from the normal to the ab plane": "over 50"}, "electron_density_of_states_mass_mₑ": 9.8, "effective_density_of_conduction_states_at_300_K_per_cm3": 7.7e+20, "conduction_bottom_at": "zone-boundary point k = (0, 0.5, 0)", "distance_to_the_next_conduction_band_eV": 0.0, "hole_mass_mₑ": 4.6, "hole_masses_by_direction_mₑ": {"along b": 1.5, "along a": "over 50", "normal to the ab plane": "over 50"}, "hole_density_of_states_mass_mₑ": 9.8, "effective_density_of_valence_states_at_300_K_per_cm3": 7.7e+20, "valence_top_at": "zone-boundary point k = (0.5, 0.5, 0)", "distance_to_the_next_valence_band_eV": 0.0}, "structure": {"cell": {"a": 10.515, "b": 5.077, "c": 12.501, "beta": 102.55}, "sites": [["C", "2a", 0.0343, -0.048, 0.2851], ["C", "2a", 0.1268, 0.236, 0.4413], ["C", "2a", 0.1261, 0.1668, 0.333], ["C", "2a", 0.2059, 0.4376, 0.4921], ["C", "2a", 0.207, 0.2992, 0.2757], ["C", "2a", 0.2484, 0.3309, 0.8669], ["C", "2a", 0.2769, 0.6661, 0.0252], ["C", "2a", 0.2926, 0.2162, 0.7802], ["C", "2a", 0.285, 0.5662, 0.4334], ["C", "2a", 0.2873, 0.5, 0.326], ["C", "2a", 0.313, 0.5451, 0.9265], ["C", "2a", 0.4014, 0.3176, 0.7491], ["C", "2a", 0.4217, 0.643, 0.8922], ["C", "2a", 0.4645, 0.5344, 0.8042], ["H", "2a", 0.0383, 0.0516, 0.1223], ["H", "2a", 0.0633, 0.134, 0.485], ["H", "2a", 0.1725, 0.6867, 1.0176], ["H", "2a", 0.2052, 0.4957, 0.5751], ["H", "2a", 0.2071, 0.2487, 0.1915], ["H", "2a", 0.24, 0.0517, 0.7366], ["H", "2a", 0.3136, 0.5438, 0.0974], ["H", "2a", 0.3225, 0.8592, 0.0407], ["H", "2a", 0.351, 0.606, 0.2838], ["H", "2a", 0.4334, 0.232, 0.6802], ["H", "2a", 0.4725, 0.8101, 0.9359], ["H", "2a", 0.4531, 0.1198, 0.2225], ["O", "2a", 0.0207, 0.3176, 0.6582], ["O", "2a", 0.0782, -0.0487, 0.84], ["O", "2a", 0.097, 0.2331, 0.0048], ["O", "2a", 0.3673, 0.8325, 0.5818], ["O", "2a", 0.4294, 0.9079, 0.4306], ["N", "2a", 0.0144, 0.911, 0.1729], ["N", "2a", 0.3667, 0.7839, 0.4859], ["S", "2a", 0.1013, 0.2042, 0.8909]], "relaxed_in": "r²SCAN+rVV10", "starting_structure": "a measured one from the Crystallography Open Database"}, "ground_state": {"method": "r²SCAN+rVV10", "program": "dft", "energy_above_hull_meV_per_atom": 328, "magnetic_order": "none"}, "notes_on_the_results": {"notes": ["The conduction band comes within 0.02 eV of its bottom at the zone-boundary point k = (0, 0.5, 0.5) too.", "Electrons, whose edge lies at the zone-boundary point k = (0, 0.5, 0): 1.61 mₑ along b, 310 at 2° from a and 3400 at 2° from the normal to the ab plane, with a harmonic mean of 4.81. Their band comes within 0.02 eV of that edge at the zone-boundary point k = (0, 0.5, 0.5), where the gap counts as direct. Their density-of-states mass, with all bands and valleys, is 9.80 mₑ. Two bands meet at the edge, to within 5 meV.", "The valence band comes within 0.02 eV of its top at the zone-boundary point k = (0, 0.5, 0.5) too.", "Holes, whose edge lies at the zone-boundary point k = (0.5, 0.5, 0): 1.53 mₑ along b, 210 along a and 2400 normal to the ab plane, with a harmonic mean of 4.56. Their band comes within 0.02 eV of that edge at the zone-boundary point k = (0, 0.5, 0.5), where the gap counts as direct. Their density-of-states mass, with all bands and valleys, is 9.78 mₑ. Two bands meet at the edge, to within 5 meV.", "The remaining notes are on the crystal's structure and ground state.", "Its volume ends 8% smaller than in the measured structure from which it began. The calculation leaves out thermal and zero-point expansion."], "on_the_method": {"known_error": "We have no test on crystals of molecules or on bands as narrow as its electrons' and holes', whose masses depend strongly on the functional, and whose real carriers often hop as small polarons."}}, "run_times": {"this_property": ["r²SCAN+rVV10 single point with band energies, 6 runs (68 atoms, 16 k-points): from 16 s (bands at 2 k-points) to 3.4 min (bands at 320 k-points) on 16 vCPUs (Intel Xeon), summing to 11 min.", "BoltzTraP2, band interpolation and Boltzmann transport (68 atoms, 8 bands, 241 irreducible k-points): 4 s on 4 vCPUs (AMD EPYC).", "Together these used 2.9 vCPU-hours."]}}